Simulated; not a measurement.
{"formula": "PN2H", "space_group": "P2/c", "property": "elastic stiffness", "method": {"name": "r²SCAN, from the stresses under strains of about 1% with the atoms relaxed, at 0 K", "program": "dft", "known_error": "In our tests of r²SCAN on semiconductors and insulators without moments, the bulk modulus was typically 6% from the measured one (167 crystals), and the shear modulus 4%, mostly too high (57)."}, "notes": ["The constants are the independent ones, in Voigt's notation, with x along a and y in the plane of a and b.", "The first three moduli are a polycrystal's, as Hill's means of Reuss's and Voigt's bounds, and they give the sound speeds and the Debye temperature. The hydrostatic bulk modulus is a single crystal's, in the limit of zero pressure. The minimum conductivity is Cahill's estimate of what vibrations alone would carry in the same solid fully disordered, at high temperature, and isn't the crystal's.", "An elastically stable crystal can still have unstable vibrations.", "The remaining notes are on the crystal's structure and ground state.", "A real form can lie above another if it is made at high pressure or temperature. DFT can also misrank two forms, as r²SCAN puts rutile above anatase, and hcp Co above bcc.", "The gap in r²SCAN is typically 20 to 30% too narrow, by our tests."], "values": {"bulk_modulus_GPa": 60.9, "shear_modulus_GPa": 64.8, "young_modulus_GPa": 143, "poisson_ratio": 0.11, "elastically_stable": true, "elastic_constants_GPa": {"C11": 128, "C12": 14.6, "C13": 1.7, "C22": 195, "C23": 12.2, "C33": 182, "C44": 55.5, "C55": 64.4, "C66": 74.5, "C15": 9.0, "C25": -12.7, "C35": 16.2, "C46": -31.9}, "density_g_per_cm3": 2.67, "hydrostatic_bulk_modulus_GPa": 59.4, "bulk_modulus_bounds_GPa": [59.4, 62.4], "shear_modulus_bounds_GPa": [58.9, 70.6], "universal_anisotropy_index": 1.0, "bulk_over_shear_modulus": 0.94, "young_moduli_along_x_y_z_GPa": [125, 189, 177], "linear_compressibilities_along_x_y_z_per_TPa": [7.4, 4.15, 5.27], "longitudinal_sound_speed_km_per_s": 7.43, "transverse_sound_speed_km_per_s": 4.93, "mean_sound_speed_km_per_s": 5.39, "debye_temperature_K": 762, "minimum_lattice_thermal_conductivity_W_per_m_K": 2.2}, "structure": {"cell": {"a": 7.924, "b": 4.845, "c": 8.207, "beta": 108.64}, "sites": [["P", "4g", 0.182, 0.1884, 0.3824], ["P", "4g", 0.3177, 0.2934, 0.7679], ["N", "2e", 0, 0.2797, 0.25], ["N", "2f", 0.5, 0.8022, 0.25], ["N", "4g", 0.1654, 0.2832, 0.5726], ["N", "4g", 0.245, 0.1246, 0.8976], ["N", "4g", 0.3382, 0.3805, 0.3401], ["H", "4g", 0.0374, 0.3053, 0.5716], ["H", "4g", 0.46, 0.2909, 0.3677]], "relaxed_in": "r²SCAN", "starting_structure": "a calculated one from the Materials Project"}, "ground_state": {"method": "r²SCAN", "program": "dft", "energy_above_hull_meV_per_atom": 9, "magnetic_order": "none"}, "notes_on_the_results": {"notes": ["The remaining notes are on the crystal's structure and ground state.", "The crystal lies 9 meV per atom above another structure of this formula, one from the Materials Project in space group P2_12_12_1."]}, "run_times": {"this_property": ["r²SCAN relaxation in a fixed cell for the elastic constants, 9 runs (32 atoms, 60 k-points): from 11 s (2 steps) to 26 s (6 steps) on 16 vCPUs (AMD EPYC), summing to 2.8 min."]}}